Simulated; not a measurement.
{"formula": "AgMg2AlS4", "space_group": "I-42m", "property": "surface energy and band edges", "of": {"face": "(1 1 0)", "terminations": ["S, with 2 Mg at 0.19 Å beneath it as cut", "AgAlS2, with S at 1.83 Å beneath it as cut"]}, "method": {"name": "r²SCAN on a slab, with HSE06 for the band edges that are marked so", "program": "dft", "known_error": "In our tests on ten faces, ionisation energies were on average 0.4 eV off in HSE06 and 0.8 in r²SCAN, and up to 1.1 and 1.7 too low (MgO), and seven faces' affinities 0.3 and 0.4 eV off on average, and up to 0.9 and 1.2; the surface energy is untested."}, "notes": ["The band edges are the crystal's own, and leave out the face's states in the gap, which either side may hold.", "The cut breaks 4.6 Mg–S (2.45 Å), 2.3 Ag–S (2.58 Å) and 2.3 Al–S (2.26 Å) bonds per nm², for the two new faces together.", "The slab's two sides differ, so its energy and stress are their means, and any pair of numbers is in the order of the terminations.", "The slab is bare and stoichiometric. A learned potential (PET-OMat) chose its cut and starting positions, from which r²SCAN relaxed it, with its middle held. A reconstruction may have been missed.", "The remaining notes are on the crystal's structure and ground state.", "r²SCAN puts Cu's and Ag's filled d levels too high, so such a compound's gap is typically 0.6 to 1.1 eV too narrow, and can close."], "values": {"mean_surface_energy_J_per_m2": 0.64, "ionisation_energy_eV": [6.22, 6.45], "electron_affinity_eV": [3.27, 3.5], "ionisation_energy_hse06_eV": [6.73, 6.94], "electron_affinity_hse06_eV": [3.2, 3.41], "filled_surface_states_above_valence_top_eV": 0.2, "mean_tensile_surface_stress_averaged_over_directions_N_per_m": 0.2, "outer_atoms_move_out_from_slab_middle_A": [{"S": 0.27}, {"Al": -0.47, "S": 0.1, "Ag": -0.45}]}, "structure": {"cell": {"a": 5.718, "c": 10.754}, "sites": [["Ag", "2a", 0, 0, 0], ["Mg", "4d", 0, 0.5, 0.25], ["Al", "2b", 0, 0, 0.5], ["S", "8i", 0.2264, 0.2264, 0.3772]], "relaxed_in": "r²SCAN", "starting_structure": "a calculated one, made by putting other elements into a structure from the Materials Project or the Crystallography Open Database and relaxing it with the learned potential PET-OMat", "slab": {"atoms": 40, "thickness_A": 20.2, "surface_cell": {"a": 6.73, "b": 6.73, "gamma": 106.1}}}, "ground_state": {"method": "r²SCAN", "program": "dft", "energy_above_hull_meV_per_atom": 9, "magnetic_order": "none"}, "run_times": {"this_property": ["The learned potential PET-OMat, first guess at the structure, which DFT may not use (8 atoms): 8 s on 4 vCPUs (Intel Xeon).", "The learned potential PET-OMat, screening and relaxations of candidate slabs, 3 runs (at most 128 atoms): from 75 s (1 face) to 8.5 min (13 faces) on 16 vCPUs (AMD EPYC), summing to 11 min.", "r²SCAN single point, 3 runs (cell with vacuum): from 15 s (40 atoms, 9 k-points) to 29 s (64 atoms, 8 k-points) on 16 vCPUs (AMD EPYC), summing to 64 s.", "r²SCAN single point, 10 runs: from 5 s (8 atoms, 54 k-points) to 1.7 min (48 atoms, 8 k-points, cell with vacuum) on 4 vCPUs, summing to 6.0 min.", "r²SCAN relaxation in a fixed cell (24 atoms, 9 k-points, cell with vacuum, 5 steps): 22 s on 4 vCPUs (AMD EPYC 9R45).", "r²SCAN relaxation in a fixed cell, 5 runs (cell with vacuum): from 10 s (24 atoms, 9 k-points, 5 steps) to 46 s (64 atoms, 6 k-points, 4 steps) on 16 vCPUs (AMD EPYC), summing to 2.0 min.", "r²SCAN single point with band energies, 3 runs (cell with vacuum): from 27 s (32 atoms, 16 k-points, bands at 28 k-points) to 91 s (64 atoms, 8 k-points, bands at 18 k-points) on 16 vCPUs (AMD EPYC), summing to 2.6 min.", "r²SCAN single point with band energies (8 atoms, 75 k-points, bands at 1 k-point): 8 s on 4 vCPUs (AMD EPYC).", "HSE06 single point with band energies (8 atoms, 75 k-points, bands at 1 k-point): 20 s on 16 vCPUs (AMD EPYC).", "HSE06 single point, 3 runs (cell with vacuum): from 1.9 min (24 atoms, 4 k-points) to 11 min (48 atoms, 3 k-points) on 16 vCPUs (AMD EPYC), summing to 15 min.", "Together these used 8.9 vCPU-hours.", "These runs were for 3 cuts of its faces together."]}}